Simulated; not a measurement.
{"material": "amorphous SiO₂/largely crystalline HfO₂ with an oxide layer of 75% Li and 25% Mo", "family": "dipole layers between amorphous silica and largely crystalline hafnia", "design": {"dopant": "Mo", "codopant": "Li", "share": 75}, "added_cations_1e14_per_cm2": {"Li": 5.44, "Mo": 1.81}, "method": "Learned potentials made this structure. NEP89 quenched the two films, and PET-MAD relaxed them, and then, with every mass set to 25 u, melted the middle of the stack at 5000 K, held it at 3200 K for 4.5 ps, cooled it to 1400 K in 9 ps and then to 100 K, and relaxed it. r²SCAN at 500 eV (PAW, Γ point, dipole correction) then relaxed it for up to 12 steps, towards 0.12 eV/Å. Atoms tagged 0 stayed where the potentials put them, and those tagged 2 moved as one body. The undoped stacks' and crystalline oxides' values were calculated beforehand in the DFT code, with the same PAW files. A threshold shift is the vacuum step of a blank, which is the same stack with a layer of HfO₂, less this stack's.", "check_against_measurements": "This method missed its check: for six elements, differences between mean shifts were 0.32 V off, where 0.25 was allowed and predicting no change gives 0.44. That supports a large change's direction, and not its size. The other quantities are unchecked. No measured shift was compared for Li. No measured shift was compared for Mo.", "limits": "There is no silicon channel, gate metal or fixed charge, and the layer was put at the interface by hand. The potentials have no explicit long-range electrostatics. PET-MAD's energies favour large dipoles more than r²SCAN's do, so it probably exaggerates differences between layers. The slab's free faces can set its gap. The melt's height is fixed by an assumed volume for each oxide, which the added thickness mostly repeats.", "note": "This is one small glass. Its step scatters from glass to glass by 0.6 to 1.2 V, depending on the layer, so only the mean of many is a prediction. A state's shares are as the DFT code divides it among the atoms, and another division would give other shares.", "zero_of_the_shifts": "The blank only adds HfO₂ to HfO₂, which should shift nothing, yet its vacuum step lies 0.26 ± 0.05 V from that of the stack with no layer, for an unknown cause. So the zero of these shifts is unsure by about that much, and those from the blank were mostly more negative than the measured ones.", "threshold_shift_of_all_cells_V": {"mean": -0.818, "standard_error": 0.082, "cells": 128, "mean_from_the_stack_with_no_layer": -0.553}, "r2SCAN": {"vacuum_step_hafnia_less_silica_eV": -0.713, "slab_gap_eV": 2.697, "highest_filled_state_shares": {"Si": 0.0, "O": 0.95, "Hf": 0.04, "Mo": 0.0, "Li": 0.01}, "lowest_empty_state_shares": {"Si": 0.0, "O": 0.39, "Hf": 0.06, "Mo": 0.55, "Li": 0.0}, "threshold_shift_V": -0.831, "largest_force_left_eV_per_angstrom": 0.05, "dopants": {"Li": {"effective_coordination_number": 3.11, "oxygen_bond_angstrom": 1.957, "share_of_its_oxygens_on_Si": 0.31, "share_of_its_oxygens_on_Hf": 0.69}, "Mo": {"effective_coordination_number": 4.16, "oxygen_bond_angstrom": 1.8, "share_of_its_oxygens_on_Si": 0.0, "share_of_its_oxygens_on_Hf": 0.67}}, "Si_O_Si_bridges": 44, "oxygens_on_one_Si": 8, "O_O_bonds": 0}, "structure_from_the_learned_potentials": {"cell_angstrom": [10.5, 10.5, 28.0], "elements": "Si O Si Si Si O O O O Si O O Si O O O O O Si O O Si O O Si Si O Si O Si O O O O Si O O Si O Si O O O Si Si O Si Si Si O Si O O O Si O O O O O O O O Si O O O O O Si O O Hf O Hf O O O O O O Hf O O O Hf Hf O Hf O O Hf Hf Hf O O Hf O Hf O O Hf Hf Hf O Hf O O O Hf O O Hf Hf Hf O O O O O O Hf O O Hf O O O O O O O O O O Hf O O Hf Hf O O O O O O Mo Li Li O O Li O Li O O Mo Li O O Li", "tags": "00001001110001000001110011011001110110111000011011000011100110111100100022121212221221212222211121112112212222112212212112211122222111111211111111111111111111111", "positions_angstrom": [[8.664, 9.329, 6.081], [10.185, 8.838, 6.02], [7.684, 6.596, 5.934], [7.259, 2.282, 8.36], [5.304, 9.234, 13.375], [2.057, 10.131, 6.002], [5.978, 1.662, 7.567], [2.684, 5.196, 10.786], [8.972, 5.632, 17.988], [2.799, 2.374, 8.935], [9.453, 3.037, 5.088], [3.985, 9.291, 7.478], [4.941, 5.082, 6.108], [10.231, 10.3, 9.446], [10.035, 4.465, 7.337], [1.264, 8.725, 8.066], [8.048, 9.364, 7.602], [1.68, 3.224, 8.134], [7.469, 8.053, 8.401], [3.947, 9.848, 12.571], [3.541, 7.262, 9.141], [0.882, 10.07, 13.76], [6.226, 5.941, 5.591], [8.746, 0.332, 5.471], [5.258, 4.395, 9.054], [3.753, 6.364, 10.481], [8.416, 2.32, 7.245], [9.18, 0.724, 10.282], [4.146, 3.218, 9.204], [5.539, 1.998, 6.021], [4.389, 0.881, 5.75], [0.604, 6.077, 12.225], [0.2, 7.839, 10.366], [7.894, 1.35, 9.521], [3.386, 0.126, 6.792], [2.248, 1.912, 10.398], [0.38, 4.812, 9.806], [2.026, 5.938, 5.955], [8.631, 10.448, 11.565], [3.482, 9.111, 11.226], [6.728, 3.692, 8.993], [6.88, 1.986, 5.098], [7.811, 8.13, 5.333], [4.512, 8.522, 8.779], [0.859, 4.606, 8.251], [10.114, 1.957, 10.82], [1.072, 1.941, 11.484], [1.22, 8.806, 6.445], [1.162, 4.961, 11.211], [4.756, 8.878, 14.823], [9.922, 4.499, 5.708], [8.8, 5.603, 5.312], [1.813, 5.718, 7.556], [5.887, 7.891, 8.26], [10.486, 7.592, 11.972], [1.184, 3.531, 12.138], [9.79, 2.804, 14.44], [4.932, 5.23, 7.711], [3.539, 5.602, 5.489], [2.123, 9.577, 10.461], [1.241, 0.969, 12.765], [0.9, 5.006, 5.192], [4.677, 9.391, 10.13], [0.83, 9.108, 9.564], [7.774, 8.184, 9.956], [9.963, 10.486, 14.438], [4.967, 3.49, 5.797], [1.839, 7.519, 5.702], [0.752, 8.792, 12.727], [8.409, 1.913, 5.674], [7.998, 6.759, 7.549], [3.024, 1.074, 8.035], [6.186, 5.246, 21.386], [7.298, 3.496, 21.096], [1.1, 3.278, 14.342], [10.019, 10.494, 20.898], [0.058, 2.891, 16.996], [7.628, 1.747, 22.91], [8.614, 0.754, 17.617], [4.82, 1.744, 22.862], [10.018, 3.489, 20.894], [3.522, 10.493, 22.485], [3.518, 5.581, 18.481], [2.05, 10.493, 21.093], [7.3, 10.498, 21.097], [4.465, 10.404, 18.687], [0.934, 1.743, 21.375], [5.664, 3.448, 17.233], [0.936, 8.743, 21.378], [2.378, 8.744, 22.908], [2.377, 1.746, 22.901], [8.774, 3.494, 22.483], [0.936, 5.242, 21.376], [1.924, 1.74, 17.485], [3.59, 8.553, 18.375], [1.799, 1.86, 15.374], [6.187, 8.748, 21.384], [5.962, 5.185, 19.249], [9.945, 3.631, 18.732], [5.98, 8.798, 19.34], [4.77, 10.496, 20.902], [4.893, 7.168, 18.805], [9.677, 1.336, 15.879], [8.773, 10.496, 22.485], [7.63, 5.245, 22.912], [10.239, 7.043, 18.757], [10.072, 1.744, 22.855], [4.82, 5.245, 22.861], [2.048, 6.993, 21.094], [6.184, 1.747, 21.386], [7.529, 1.865, 15.546], [3.187, 0.248, 17.13], [3.522, 6.993, 22.486], [3.52, 3.493, 22.485], [9.974, 10.246, 18.771], [10.017, 6.992, 20.894], [4.82, 8.743, 22.858], [5.896, 0.007, 17.323], [2.377, 5.243, 22.907], [0.532, 1.776, 19.229], [3.438, 7.498, 11.616], [8.776, 6.994, 22.486], [7.63, 8.75, 22.912], [1.489, 4.892, 15.42], [4.371, 3.562, 18.794], [3.364, 1.824, 19.002], [4.769, 6.994, 20.902], [10.072, 5.242, 22.851], [4.769, 3.494, 20.903], [2.049, 3.495, 21.09], [10.072, 8.739, 22.854], [5.012, 3.072, 14.466], [5.862, 1.783, 19.31], [0.515, 0.169, 17.114], [6.592, 10.191, 13.141], [6.844, 1.719, 17.583], [0.666, 5.183, 19.268], [7.298, 6.997, 21.102], [7.096, 5.083, 17.5], [7.552, 8.723, 11.837], [2.747, 3.686, 17.348], [8.945, 8.551, 18.34], [7.305, 3.028, 12.975], [1.245, 6.869, 17.282], [6.2, 6.917, 17.26], [5.88, 7.918, 12.571], [2.443, 5.589, 16.861], [3.565, 10.398, 15.355], [3.026, 8.111, 14.479], [1.989, 9.587, 14.779], [3.612, 6.424, 15.898], [7.128, 8.847, 17.796], [0.816, 8.766, 19.271], [7.855, 1.045, 12.949], [5.114, 5.48, 10.277], [8.977, 7.567, 12.493], [6.704, 3.257, 14.568], [2.07, 9.176, 17.151], [8.042, 3.318, 18.288], [7.158, 4.82, 15.408], [5.382, 7.344, 15.626]]}, "structure_after_r2SCAN": {"cell_angstrom": [10.5, 10.5, 28.0], "elements": "Si O Si Si Si O O O O Si O O Si O O O O O Si O O Si O O Si Si O Si O Si O O O O Si O O Si O Si O O O Si Si O Si Si Si O Si O O O Si O O O O O O O O Si O O O O O Si O O Hf O Hf O O O O O O Hf O O O Hf Hf O Hf O O Hf Hf Hf O O Hf O Hf O O Hf Hf Hf O Hf O O O Hf O O Hf Hf Hf O O O O O O Hf O O Hf O O O O O O O O O O Hf O O Hf Hf O O O O O O Mo Li Li O O Li O Li O O Mo Li O O Li", "tags": "00001001110001000001110011011001110110111000011011000011100110111100100022121212221221212222211121112112212222112212212112211122222111111211111111111111111111111", "positions_angstrom": [[8.664, 9.329, 6.081], [10.185, 8.838, 6.02], [7.684, 6.596, 5.934], [7.259, 2.282, 8.36], [5.306, 9.484, 13.354], [2.057, 10.131, 6.002], [5.978, 1.662, 7.567], [2.663, 5.266, 10.811], [8.76, 6.122, 17.917], [2.803, 2.382, 8.939], [9.453, 3.037, 5.088], [3.985, 9.291, 7.478], [4.941, 5.082, 6.108], [10.281, 10.388, 9.405], [10.035, 4.465, 7.337], [1.264, 8.725, 8.066], [8.048, 9.364, 7.602], [1.68, 3.224, 8.134], [7.469, 8.053, 8.401], [3.922, 9.961, 12.519], [3.536, 7.273, 9.143], [0.805, 10.277, 13.78], [6.226, 5.941, 5.591], [8.746, 0.332, 5.471], [5.259, 4.401, 9.058], [3.764, 6.393, 10.494], [8.416, 2.32, 7.245], [9.229, 0.79, 10.265], [4.154, 3.22, 9.193], [5.539, 1.998, 6.021], [4.389, 0.881, 5.75], [0.569, 6.161, 12.238], [0.195, 7.958, 10.438], [7.903, 1.358, 9.519], [3.386, 0.126, 6.792], [2.247, 1.998, 10.415], [0.378, 4.883, 9.79], [2.026, 5.938, 5.955], [8.709, 10.507, 11.554], [3.501, 9.16, 11.208], [6.731, 3.697, 8.983], [6.88, 1.986, 5.098], [7.811, 8.13, 5.333], [4.512, 8.522, 8.779], [0.859, 4.606, 8.251], [10.116, 2.061, 10.783], [1.062, 2.049, 11.494], [1.22, 8.806, 6.445], [1.131, 5.055, 11.203], [4.766, 9.282, 14.831], [9.922, 4.499, 5.708], [8.8, 5.603, 5.312], [1.813, 5.718, 7.556], [5.887, 7.891, 8.26], [10.472, 7.712, 12.046], [1.123, 3.644, 12.139], [9.521, 3.252, 14.324], [4.932, 5.23, 7.711], [3.539, 5.602, 5.489], [2.153, 9.616, 10.431], [1.222, 0.989, 12.67], [0.9, 5.006, 5.192], [4.707, 9.408, 10.114], [0.844, 9.166, 9.561], [7.762, 8.218, 9.96], [9.89, 10.8, 14.402], [4.967, 3.49, 5.797], [1.839, 7.519, 5.702], [0.726, 8.872, 12.872], [8.409, 1.913, 5.674], [7.998, 6.759, 7.549], [3.024, 1.074, 8.035], [5.938, 5.77, 21.299], [7.05, 4.02, 21.009], [0.798, 3.845, 14.32], [9.771, 11.018, 20.811], [-0.16, 3.399, 16.899], [7.381, 2.271, 22.823], [8.442, 1.253, 17.494], [4.572, 2.268, 22.775], [9.77, 4.013, 20.807], [3.274, 11.018, 22.398], [3.278, 6.09, 18.431], [1.802, 11.017, 21.006], [7.052, 11.023, 21.01], [4.264, 10.93, 18.591], [0.686, 2.268, 21.288], [5.463, 3.945, 17.127], [0.688, 9.268, 21.291], [2.13, 9.269, 22.821], [2.129, 2.27, 22.814], [8.526, 4.018, 22.396], [0.688, 5.766, 21.289], [1.726, 2.273, 17.427], [3.388, 9.088, 18.24], [1.415, 2.337, 15.252], [5.939, 9.272, 21.297], [5.735, 5.686, 19.154], [9.724, 4.153, 18.642], [5.755, 9.315, 19.243], [4.522, 11.021, 20.815], [4.679, 7.694, 18.698], [9.563, 1.762, 15.766], [8.525, 11.02, 22.398], [7.383, 5.769, 22.825], [10.016, 7.56, 18.667], [9.824, 2.269, 22.768], [4.572, 5.769, 22.774], [1.8, 7.518, 21.007], [5.936, 2.271, 21.298], [7.358, 2.302, 15.418], [3.033, 0.841, 17.004], [3.275, 7.517, 22.399], [3.272, 4.018, 22.398], [9.767, 10.754, 18.69], [9.769, 7.517, 20.807], [4.572, 9.268, 22.771], [5.704, 0.519, 17.226], [2.129, 5.768, 22.82], [0.314, 2.302, 19.141], [3.506, 7.552, 11.616], [8.528, 7.518, 22.399], [7.382, 9.274, 22.825], [1.259, 5.442, 15.385], [4.183, 4.06, 18.701], [3.132, 2.343, 18.955], [4.521, 7.518, 20.814], [9.824, 5.766, 22.764], [4.521, 4.018, 20.816], [1.801, 4.02, 21.003], [9.824, 9.263, 22.767], [4.971, 3.56, 14.286], [5.651, 2.294, 19.196], [0.366, 0.656, 17.063], [6.554, 10.436, 12.967], [6.661, 2.223, 17.462], [0.449, 5.701, 19.181], [7.05, 7.522, 21.014], [6.893, 5.565, 17.403], [7.548, 8.842, 11.823], [2.572, 4.19, 17.228], [8.726, 9.068, 18.254], [7.233, 3.486, 12.799], [1.047, 7.4, 17.205], [6.011, 7.392, 17.179], [5.917, 8.092, 12.714], [2.244, 6.116, 16.805], [3.578, 10.794, 15.323], [3.016, 8.479, 14.602], [1.926, 9.927, 14.846], [3.448, 6.906, 15.83], [6.903, 9.358, 17.677], [0.585, 9.274, 19.196], [7.775, 1.316, 12.795], [5.111, 5.49, 10.28], [8.948, 7.685, 12.528], [6.658, 3.727, 14.4], [1.865, 9.761, 16.911], [7.827, 3.808, 18.218], [7.056, 5.282, 15.314], [5.346, 7.628, 15.46]]}, "run_times": ["melt and quench of 2 cells with the learned potential PET-MAD, 64 runs (161 atoms): 2,026 to 5,312 s each on 4 vCPUs (AMD EPYC, Intel Xeon).", "r²SCAN relaxation, 128 runs (161 atoms): 101 to 1,311 s each on 16 vCPUs (AMD EPYC, Intel Xeon).", "HSE06 single point, 4 runs (161 atoms): 416 to 1,036 s each on 16 vCPUs (AMD EPYC, Intel Xeon)."]}